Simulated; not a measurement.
{"material": "amorphous SiO₂/largely crystalline HfO₂ with an oxide layer of 75% Zr and 25% Pb", "family": "dipole layers between amorphous silica and largely crystalline hafnia", "design": {"dopant": "Zr", "codopant": "Pb", "share": 25}, "added_cations_1e14_per_cm2": {"Pb": 1.81, "Zr": 5.44}, "method": "Learned potentials made this structure. NEP89 quenched the two films, and PET-MAD relaxed them, and then, with every mass set to 25 u, melted the middle of the stack at 5000 K, held it at 3200 K for 4.5 ps, cooled it to 1400 K in 9 ps and then to 100 K, and relaxed it. r²SCAN at 500 eV (PAW, Γ point, dipole correction) then relaxed it for up to 12 steps, towards 0.12 eV/Å. Atoms tagged 0 stayed where the potentials put them, and those tagged 2 moved as one body. The undoped stacks' and crystalline oxides' values were calculated beforehand in the DFT code, with the same PAW files. A threshold shift is the vacuum step of a blank, which is the same stack with a layer of HfO₂, less this stack's.", "check_against_measurements": "This method missed its check: for six elements, differences between mean shifts were 0.32 V off, where 0.25 was allowed and predicting no change gives 0.44. That supports a large change's direction, and not its size. The other quantities are unchecked. No measured shift was compared for Pb. No measured shift was compared for Zr.", "limits": "There is no silicon channel, gate metal or fixed charge, and the layer was put at the interface by hand. The potentials have no explicit long-range electrostatics. PET-MAD's energies favour large dipoles more than r²SCAN's do, so it probably exaggerates differences between layers. The slab's free faces can set its gap. The melt's height is fixed by an assumed volume for each oxide, which the added thickness mostly repeats.", "note": "This is one small glass. Its step scatters from glass to glass by 0.6 to 1.2 V, depending on the layer, so only the mean of many is a prediction. A state's shares are as the DFT code divides it among the atoms, and another division would give other shares.", "zero_of_the_shifts": "The blank only adds HfO₂ to HfO₂, which should shift nothing, yet its vacuum step lies 0.26 ± 0.05 V from that of the stack with no layer, for an unknown cause. So the zero of these shifts is unsure by about that much, and those from the blank were mostly more negative than the measured ones. This layer's mean shift is negative from the blank and positive from the stack with no layer, so the calculation doesn't show which way it moves a threshold.", "threshold_shift_of_all_cells_V": {"mean": -0.246, "standard_error": 0.059, "cells": 128, "mean_from_the_stack_with_no_layer": 0.019}, "r2SCAN": {"vacuum_step_hafnia_less_silica_eV": -1.207, "slab_gap_eV": 4.012, "highest_filled_state_shares": {"Si": 0.0, "O": 0.95, "Hf": 0.05, "Zr": 0.0, "Pb": 0.0}, "lowest_empty_state_shares": {"Si": 0.01, "O": 0.43, "Hf": 0.12, "Zr": 0.2, "Pb": 0.24}, "threshold_shift_V": -0.197, "largest_force_left_eV_per_angstrom": 0.112, "dopants": {"Pb": {"effective_coordination_number": 3.26, "oxygen_bond_angstrom": 2.318, "share_of_its_oxygens_on_Si": 0.0, "share_of_its_oxygens_on_Hf": 0.67}, "Zr": {"effective_coordination_number": 4.79, "oxygen_bond_angstrom": 2.026, "share_of_its_oxygens_on_Si": 0.19, "share_of_its_oxygens_on_Hf": 0.52}}, "Si_O_Si_bridges": 46, "oxygens_on_one_Si": 4, "O_O_bonds": 0}, "structure_from_the_learned_potentials": {"cell_angstrom": [10.5, 10.5, 29.0], "elements": "Si O Si O O Si Si O Si O O O O Si O Si O O O O Si O Si O O Si Si Si O O O O Si O O Si O O O Si O O O Si O Si O O O O O O O Si Si O O O O O O O Si Si Si O Si O O Si O O O Hf O O O Hf Hf O Hf O O O O O O O O O O Hf O O O Hf O O O Hf O O O O O Hf O O O Hf O Hf O Hf Hf O Hf O O O O O Hf Hf O Hf Hf O O O Hf O Hf Hf O O Hf O O O Hf O Hf Hf Zr Zr O O Pb Zr Zr Pb O O O O O Zr O O Zr O O O O O", "tags": "0000110001101111111110100001111010101101010011010100110011100000000011001221112122121221222111111121221122212212212212111222111122122112212221111111111111111111111111", "positions_angstrom": [[4.75, 7.036, 8.532], [2.42, 5.132, 5.786], [0.911, 1.338, 6.05], [9.968, 1.146, 5.282], [8.362, 1.107, 11.876], [7.257, 5.587, 9.241], [4.015, 5.354, 6.163], [6.361, 6.863, 8.742], [9.177, 10.267, 5.714], [10.151, 8.32, 9.585], [7.989, 9.291, 10.83], [8.077, 5.046, 7.884], [5.839, 0.316, 11.706], [4.494, 1.124, 11.091], [6.235, 4.538, 9.956], [9.518, 8.698, 11.028], [2.89, 4.783, 10.078], [9.574, 7.441, 12.045], [4.588, 0.749, 9.455], [2.167, 8.455, 9.613], [1.535, 4.698, 9.224], [4.184, 5.686, 7.772], [3.112, 7.929, 10.827], [8.884, 2.545, 7.996], [4.571, 6.675, 5.375], [6.017, 2.934, 6.138], [1.333, 4.062, 6.379], [7.28, 0.263, 10.964], [3.452, 2.985, 14.016], [6.723, 3.642, 12.482], [3.549, 8.908, 11.976], [9.097, 10.41, 7.354], [0.422, 3.756, 11.739], [2.568, 8.235, 5.394], [2.997, 4.517, 16.255], [8.727, 3.839, 7.023], [10.366, 9.916, 11.804], [7.145, 1.034, 9.54], [7.56, 3.459, 5.934], [8.775, 6.003, 12.041], [10.188, 4.301, 6.386], [4.524, 5.027, 12.069], [1.618, 2.688, 5.544], [0.97, 7.788, 8.747], [1.028, 6.184, 8.866], [9.923, 0.939, 11.412], [4.386, 8.223, 7.471], [0.306, 2.138, 12.085], [6.209, 0.022, 7.39], [9.93, 0.926, 9.804], [0.701, 8.116, 7.212], [10.209, 9.089, 5.194], [0.446, 3.9, 10.122], [2.984, 5.132, 11.646], [6.171, 10.5, 5.76], [0.667, 1.459, 7.65], [8.244, 5.974, 10.482], [3.216, 0.971, 12.052], [4.312, 7.233, 10.044], [5.818, 1.536, 5.299], [7.659, 10.104, 5.184], [1.819, 3.884, 7.901], [4.148, 8.184, 5.848], [5.887, 1.155, 8.5], [1.2, 8.951, 5.908], [4.926, 4.071, 5.746], [9.696, 1.158, 8.24], [5.078, 9.391, 5.259], [9.752, 4.699, 12.272], [5.639, 3.995, 11.38], [1.77, 10.483, 5.92], [5.759, 2.565, 7.709], [1.258, 5.797, 17.862], [4.346, 2.56, 23.391], [0.346, 9.564, 21.803], [6.818, 4.205, 20.153], [6.573, 5.909, 18.176], [5.352, 9.608, 19.578], [7.012, 7.81, 22.288], [8.682, 2.57, 14.328], [4.349, 6.059, 23.39], [3.203, 0.811, 23.813], [8.747, 0.872, 16.567], [5.645, 7.809, 23.761], [6.803, 2.49, 18.173], [0.348, 6.062, 21.803], [5.597, 9.563, 21.805], [8.242, 4.217, 16.324], [0.393, 4.31, 23.758], [8.122, 2.56, 22.0], [8.125, 6.061, 21.998], [2.878, 4.353, 18.369], [6.863, 7.678, 20.105], [1.73, 2.57, 18.149], [4.164, 4.342, 19.944], [5.213, 6.197, 19.745], [9.677, 0.624, 19.567], [1.627, 0.804, 20.179], [8.453, 4.31, 23.811], [0.352, 6.257, 19.602], [5.594, 2.562, 21.804], [3.204, 7.811, 23.812], [4.342, 7.929, 19.92], [1.47, 7.833, 20.172], [0.343, 2.559, 21.8], [9.598, 2.559, 23.388], [3.202, 4.311, 23.816], [4.242, 0.914, 19.69], [5.644, 4.309, 23.76], [9.601, 9.559, 23.391], [6.76, 0.901, 20.18], [9.597, 6.059, 23.388], [0.396, 0.811, 23.76], [7.854, 4.273, 18.297], [1.761, 4.311, 22.287], [2.874, 9.561, 22.001], [3.169, 0.786, 17.856], [5.597, 6.06, 21.803], [7.166, 9.59, 18.397], [4.095, 6.06, 17.96], [1.299, 4.37, 20.04], [8.455, 0.812, 23.815], [4.348, 9.561, 23.39], [7.011, 0.81, 22.29], [9.028, 5.802, 18.989], [0.589, 9.59, 19.578], [7.884, 7.637, 18.357], [6.186, 2.386, 15.016], [2.872, 2.561, 22.002], [2.875, 6.059, 22.001], [5.403, 2.597, 19.7], [5.644, 0.812, 23.762], [1.761, 0.81, 22.286], [9.743, 2.673, 15.981], [7.074, 7.668, 16.518], [8.123, 9.561, 22.007], [1.763, 7.81, 22.287], [4.25, 2.812, 17.855], [8.454, 7.808, 23.814], [0.395, 7.812, 23.759], [7.01, 4.31, 22.287], [5.693, 4.91, 15.42], [8.029, 0.886, 18.478], [0.447, 2.389, 19.644], [5.388, 6.622, 16.39], [1.413, 5.595, 15.84], [4.408, 9.767, 17.814], [4.301, 7.554, 15.003], [0.34, 9.747, 15.794], [2.92, 8.107, 13.774], [2.415, 1.346, 13.959], [7.424, 0.689, 14.53], [1.448, 10.108, 17.798], [3.429, 1.238, 15.873], [1.403, 7.117, 14.613], [4.796, 2.7, 10.992], [2.487, 6.71, 11.826], [7.339, 4.165, 14.335], [0.67, 1.426, 15.12], [9.819, 8.209, 18.743], [4.452, 3.064, 15.685], [2.226, 9.814, 14.396], [7.824, 5.913, 13.33], [9.463, 2.918, 18.327], [1.832, 4.252, 12.385], [0.244, 4.242, 15.28]]}, "structure_after_r2SCAN": {"cell_angstrom": [10.5, 10.5, 29.0], "elements": "Si O Si O O Si Si O Si O O O O Si O Si O O O O Si O Si O O Si Si Si O O O O Si O O Si O O O Si O O O Si O Si O O O O O O O Si Si O O O O O O O Si Si Si O Si O O Si O O O Hf O O O Hf Hf O Hf O O O O O O O O O O Hf O O O Hf O O O Hf O O O O O Hf O O O Hf O Hf O Hf Hf O Hf O O O O O Hf Hf O Hf Hf O O O Hf O Hf Hf O O Hf O O O Hf O Hf Hf Zr Zr O O Pb Zr Zr Pb O O O O O Zr O O Zr O O O O O", "tags": "0000110001101111111110100001111010101101010011010100110011100000000011001221112122121221222111111121221122212212212212111222111122122112212221111111111111111111111111", "positions_angstrom": [[4.75, 7.036, 8.532], [2.42, 5.132, 5.786], [0.911, 1.338, 6.05], [9.968, 1.146, 5.282], [8.385, 1.164, 11.859], [7.291, 5.617, 9.224], [4.015, 5.354, 6.163], [6.361, 6.863, 8.742], [9.177, 10.267, 5.714], [10.175, 8.382, 9.567], [8.025, 9.327, 10.851], [8.077, 5.046, 7.884], [5.867, 0.349, 11.7], [4.54, 1.162, 11.061], [6.295, 4.567, 9.946], [9.57, 8.768, 11.014], [2.901, 4.816, 10.059], [9.684, 7.493, 11.996], [4.59, 0.752, 9.443], [2.191, 8.464, 9.56], [1.544, 4.715, 9.216], [4.184, 5.686, 7.772], [3.129, 7.966, 10.78], [8.884, 2.545, 7.996], [4.571, 6.675, 5.375], [6.017, 2.934, 6.138], [1.333, 4.062, 6.379], [7.307, 0.295, 10.963], [3.773, 3.167, 13.883], [6.801, 3.719, 12.446], [3.618, 9.023, 11.833], [9.097, 10.41, 7.354], [0.442, 3.818, 11.735], [2.568, 8.235, 5.394], [3.308, 4.818, 16.103], [8.727, 3.839, 7.023], [10.402, 9.982, 11.802], [7.156, 1.037, 9.527], [7.56, 3.459, 5.934], [8.833, 6.098, 11.967], [10.188, 4.301, 6.386], [4.57, 5.079, 12.007], [1.618, 2.688, 5.544], [0.97, 7.788, 8.747], [1.017, 6.19, 8.858], [9.948, 0.999, 11.403], [4.386, 8.223, 7.471], [0.318, 2.207, 12.049], [6.209, 0.022, 7.39], [9.934, 0.939, 9.8], [0.701, 8.116, 7.212], [10.209, 9.089, 5.194], [0.444, 3.953, 10.122], [3.023, 5.189, 11.619], [6.171, 10.5, 5.76], [0.667, 1.459, 7.65], [8.32, 6.043, 10.415], [3.256, 1.074, 12.014], [4.329, 7.236, 10.038], [5.818, 1.536, 5.299], [7.659, 10.104, 5.184], [1.819, 3.884, 7.901], [4.148, 8.184, 5.848], [5.887, 1.155, 8.5], [1.2, 8.951, 5.908], [4.926, 4.071, 5.746], [9.696, 1.158, 8.24], [5.078, 9.391, 5.259], [9.769, 4.769, 12.272], [5.691, 4.036, 11.361], [1.77, 10.483, 5.92], [5.759, 2.565, 7.709], [1.591, 6.106, 17.719], [4.725, 2.91, 23.226], [0.725, 9.913, 21.638], [7.183, 4.555, 19.987], [6.928, 6.237, 18.006], [5.724, 9.941, 19.425], [7.391, 8.159, 22.123], [8.933, 2.716, 14.223], [4.728, 6.408, 23.225], [3.582, 1.16, 23.648], [9.069, 1.104, 16.469], [6.024, 8.158, 23.595], [7.133, 2.824, 18.02], [0.727, 6.412, 21.637], [5.976, 9.912, 21.639], [8.565, 4.48, 16.155], [0.772, 4.659, 23.592], [8.501, 2.91, 21.834], [8.504, 6.41, 21.832], [3.222, 4.69, 18.236], [7.243, 8.005, 19.938], [2.036, 2.919, 17.984], [4.516, 4.683, 19.807], [5.585, 6.522, 19.586], [10.039, 0.96, 19.442], [2.009, 1.144, 19.983], [8.832, 4.66, 23.645], [0.698, 6.598, 19.446], [5.973, 2.911, 21.639], [3.584, 8.161, 23.647], [4.724, 8.258, 19.76], [1.828, 8.167, 20.008], [0.722, 2.909, 21.635], [9.977, 2.909, 23.222], [3.581, 4.66, 23.65], [4.616, 1.246, 19.599], [6.023, 4.659, 23.595], [9.98, 9.909, 23.226], [7.129, 1.25, 20.035], [9.976, 6.409, 23.222], [0.775, 1.161, 23.594], [8.199, 4.606, 18.127], [2.14, 4.66, 22.122], [3.254, 9.911, 21.835], [3.476, 1.107, 17.816], [5.976, 6.409, 21.638], [7.528, 9.926, 18.257], [4.448, 6.366, 17.803], [1.664, 4.713, 19.889], [8.834, 1.162, 23.65], [4.727, 9.91, 23.224], [7.39, 1.16, 22.124], [9.388, 6.132, 18.798], [0.925, 9.913, 19.438], [8.235, 7.97, 18.182], [6.461, 2.56, 15.003], [3.251, 2.911, 21.837], [3.254, 6.409, 21.835], [5.748, 2.939, 19.551], [6.024, 1.162, 23.597], [2.14, 1.159, 22.12], [10.015, 2.904, 15.843], [7.402, 7.985, 16.352], [8.502, 9.91, 21.841], [2.142, 8.16, 22.121], [4.558, 3.123, 17.752], [8.833, 8.157, 23.649], [0.774, 8.161, 23.593], [7.39, 4.66, 22.121], [5.987, 5.108, 15.323], [8.38, 1.235, 18.373], [0.792, 2.724, 19.488], [5.739, 6.873, 16.215], [1.679, 5.823, 15.709], [4.745, 10.121, 17.695], [4.637, 7.771, 14.828], [0.618, 9.955, 15.738], [3.178, 8.35, 13.708], [2.66, 1.567, 13.939], [7.648, 0.812, 14.534], [1.779, 10.406, 17.665], [3.663, 1.527, 15.824], [1.661, 7.382, 14.536], [4.888, 2.725, 10.942], [2.544, 6.773, 11.806], [7.576, 4.294, 14.218], [0.91, 1.631, 15.014], [10.172, 8.54, 18.584], [4.723, 3.316, 15.576], [2.523, 10.039, 14.384], [7.845, 6.081, 13.221], [9.769, 3.208, 18.194], [1.869, 4.303, 12.366], [0.569, 4.426, 15.128]]}, "run_times": ["melt and quench of 2 cells with the learned potential PET-MAD, 64 runs (166 atoms): 2,293 to 5,320 s each on 4 vCPUs (AMD EPYC, Intel Xeon).", "r²SCAN relaxation, 128 runs (166 atoms): 128 to 1,080 s each on 16 vCPUs (AMD EPYC, Intel Xeon).", "HSE06 single point, 4 runs (166 atoms): 468 to 737 s each on 16 vCPUs (AMD EPYC, Intel Xeon)."]}